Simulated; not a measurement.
{"formula": "CuZnAs2O7", "space_group": "P2_1/c", "property": "electric field gradients and quadrupole couplings", "method": {"name": "r²SCAN+U (U = 3 eV on Cu)", "program": "dft", "known_error": "In our tests on 74 crystals, none a known magnet or with a U, 83 quadrupole couplings lay typically 10% from the measured ones, but small ones can be far off, and in four salts with nearly degenerate d orbitals Fe's Mössbauer splittings were mostly 1.6 to 3 times too large."}, "notes": ["The gradients are for atoms at rest. Vzz is the tensor's principal value of largest size. A coupling is the size of eQVzz/h, for the isotope's tabulated quadrupole moment Q (Stone, IAEA, INDC(NDS)-0833, 2021). A site's number counts its element's sites in the structure's order.", "The gradients are those of the magnetic state, whose order, uneven filling of the orbitals or slight distortion can give a site a gradient or an asymmetry that the structure's symmetry forbids. Where it makes a site's atoms differ, the largest is given. An NQR line leaves out the hyperfine field of that order, which would split it.", "The remaining notes are on the crystal's structure and ground state.", "In our tests on ten oxides and oxychlorides of divalent Cu, the gap in r²SCAN with a U missed measured ones by 0.4 eV on average, and was from 1.0 too narrow to 0.4 too wide.", "r²SCAN+U can choose the wrong magnetic order, or give one to a crystal that really has none."], "caution": "The crystal's structure or ground state is in some doubt; see the notes after the results.", "values": {"sites": {"Cu": {"Vzz_1e21_V_per_m2": -18.8, "asymmetry": 0.6, "Vzz_axis": "at 81° to its shortest bond (to O)", "isotope": "63Cu", "quadrupole_coupling_size_MHz": 100, "highest_NQR_line_MHz": 53.0}, "Zn": {"Vzz_1e21_V_per_m2": 4.46, "asymmetry": 0.27, "isotope": "67Zn", "quadrupole_coupling_size_MHz": 13.2, "highest_NQR_line_MHz": 3.89}, "As1": {"Vzz_1e21_V_per_m2": 12.1, "asymmetry": 0.11, "isotope": "75As", "quadrupole_coupling_size_MHz": 91.0, "highest_NQR_line_MHz": 45.6}, "As2": {"Vzz_1e21_V_per_m2": 12.2, "asymmetry": 0.31, "isotope": "75As", "quadrupole_coupling_size_MHz": 92.0, "highest_NQR_line_MHz": 46.7}, "O1": {"Vzz_1e21_V_per_m2": 13.6, "asymmetry": 0.58, "isotope": "17O", "quadrupole_coupling_size_MHz": 8.42, "highest_NQR_line_MHz": 2.39}, "O2": {"Vzz_1e21_V_per_m2": 14.3, "asymmetry": 0.42, "isotope": "17O", "quadrupole_coupling_size_MHz": 8.87, "highest_NQR_line_MHz": 2.58}, "O3": {"Vzz_1e21_V_per_m2": 13.4, "asymmetry": 0.5, "isotope": "17O", "quadrupole_coupling_size_MHz": 8.27, "highest_NQR_line_MHz": 2.37}, "O4": {"Vzz_1e21_V_per_m2": 15.3, "asymmetry": 0.51, "isotope": "17O", "quadrupole_coupling_size_MHz": 9.5, "highest_NQR_line_MHz": 2.72}, "O5": {"Vzz_1e21_V_per_m2": 12.9, "asymmetry": 0.58, "isotope": "17O", "quadrupole_coupling_size_MHz": 8.02, "highest_NQR_line_MHz": 2.27}, "O6": {"Vzz_1e21_V_per_m2": 15.5, "asymmetry": 0.26, "isotope": "17O", "quadrupole_coupling_size_MHz": 9.58, "highest_NQR_line_MHz": 2.83}, "O7": {"Vzz_1e21_V_per_m2": 13.5, "asymmetry": 0.61, "isotope": "17O", "quadrupole_coupling_size_MHz": 8.39, "highest_NQR_line_MHz": 2.37}}}, "structure": {"cell": {"a": 7.123, "b": 8.408, "c": 9.586, "beta": 112.35}, "sites": [["Cu", "4e", 0.2038, 0.0644, 0.3347], ["Zn", "4e", 0.2661, 0.0651, 0.8922], ["As", "4e", 0.0391, 0.7263, 0.9688], ["As", "4e", 0.4543, 0.7368, 0.2671], ["O", "4e", 0.0041, 0.0761, 0.6551], ["O", "4e", 0.0617, 0.599, 0.3956], ["O", "4e", 0.1318, 0.2373, 0.4488], ["O", "4e", 0.2668, 0.661, 0.1043], ["O", "4e", 0.3448, 0.246, 0.2858], ["O", "4e", 0.3983, 0.5876, 0.8168], ["O", "4e", 0.4842, 0.5943, 0.3958]], "relaxed_in": "r²SCAN+U (U = 3 eV on Cu)", "starting_structure": "a calculated one from the Materials Project"}, "ground_state": {"method": "r²SCAN+U", "program": "dft", "energy_above_hull_meV_per_atom": 12, "magnetic_order": "antiferromagnetic"}, "notes_on_the_results": {"notes": ["By Löwdin's projections, Cu's d orbitals hold 9.22 electrons, and dxy + dx²−y² − (dxz + dyz)/2 − dz² is −0.69, with z along the axis of Vzz. These counts move charge from anions to cations, so they compare only between sites with like neighbours, and to about 0.03 electron. A positive imbalance makes Vzz more positive, but uneven p orbitals, which aren't counted, often outweigh it.", "The remaining notes are on the crystal's structure and ground state.", "The crystal's relaxation moved far from the starting structure.", "The electrons with a U may settle in several states, and this is the lowest that a search found in this cell."]}, "run_times": {"this_property": ["r²SCAN+U single point with electric field gradients (44 atoms, 72 k-points, spin-polarised): 2.3 min on 16 vCPUs (AMD EPYC).", "r²SCAN+U single point (44 atoms, 72 k-points, spin-polarised): 3.5 min on 16 vCPUs (AMD EPYC).", "Together these used 92 vCPU-minutes."]}}